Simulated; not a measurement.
{"formula": "C35H24Cu2N2O14", "space_group": "P-1", "property": "Bader charges", "method": {"name": "r²SCAN+rVV10, with Bader's analysis of the density", "program": "our DFT code", "known_error": "In our tests on over 100 crystals, our DFT code's and VASP's mean charges of an element differed by 0.01 e in the median, and by about 0.3 e at most, in perchlorates, where our DFT code's match a calculation with all the electrons."}, "notes": ["Sites are numbered by element in the order of the structure's list, and are given only where an element's atoms differ by 0.05 e or more.", "A Bader charge is not an oxidation state: in a salt it's usually smaller, and in an alloy it also counts how the atoms share the space.", "Our own script averages the atoms' charges, and gives any maximum of the density on a bond between two like atoms of a non-metal or metalloid to those atoms.", "The remaining notes are on the crystal's structure and ground state.", "r²SCAN binds monovalent Cu in oxides too weakly against divalent Cu and the metal, by about 0.1 eV for each Cu atom in our test against measurement. So it makes Cu₂O unstable against CuO and Cu, though the real one is stable.", "Without a U, the gap in r²SCAN+rVV10 of a compound with moments on an open d shell can be several times too narrow.", "r²SCAN+rVV10 can choose the wrong magnetic order, or give one to a crystal that really has none."], "values": {"mean_charges_e": {"N": -1.3, "H": 0.08, "Cu": 1.2, "C": 0.44, "O": -1.21}, "charges_of_unlike_sites_e": {"H1": 0.12, "H2": 0.08, "H3": 0.07, "H4": 0.07, "H5": 0.06, "H6": 0.11, "H7": 0.08, "H8": 0.07, "H9": 0.09, "H10": 0.04, "H11": 0.07, "H12": 0.06, "C1": 2.37, "C2": 0.57, "C3": -0.03, "C4": -0.05, "C5": -0.03, "C6": 2.37, "C7": 0.57, "C8": -0.05, "C9": -0.03, "C10": -0.04, "C11": -0.02, "C12": -0.03, "C13": 1.68, "C14": -0.05, "C15": -0.04, "C16": -0.03, "C17": 1.68, "C18": -0.03}, "mean_basin_volumes_Å3": {"N": 12.6, "H": 6.8, "Cu": 9.0, "C": 10.1, "O": 17.2}}, "structure": {"cell": {"a": 9.475, "b": 10.035, "c": 10.865, "alpha": 70.62, "beta": 66.12, "gamma": 63.01}, "sites": [["N", "2i", 0.148, 0.4853, 0.5073], ["H", "2i", 0.0096, 0.6026, 0.6681], ["H", "2i", -0.0011, 0.8923, 0.6259], ["H", "2i", 0.0631, 0.7084, 0.2624], ["H", "2i", 0.1842, 0.8553, 0.3021], ["H", "2i", 0.2164, 0.0888, 0.1456], ["H", "2i", 0.2638, 0.3715, 0.3445], ["H", "2i", 0.2424, 0.1996, 0.6913], ["H", "2i", 0.2522, 0.2194, 0.9043], ["H", "2i", 0.3678, 0.6668, 0.0882], ["H", "2i", 0.3897, 0.0794, 0.2714], ["H", "2i", 0.4231, 0.9514, 0.6146], ["H", "2i", 0.4033, 0.7964, 0.8452], ["Cu", "2i", 0.3748, 0.4848, 0.5029], ["C", "1a", 0, 0, 0], ["C", "2i", 0.004, 0.5571, 0.5933], ["C", "2i", 0.0516, 0.9, 0.3176], ["C", "2i", 0.0172, 0.1844, 0.7029], ["C", "2i", 0.0498, 0.9606, 0.6412], ["C", "2i", 0.1296, 0.5725, 0.9898], ["C", "2i", 0.1451, 0.4283, 0.414], ["C", "2i", 0.1881, 0.132, 0.6787], ["C", "2i", 0.2208, 0.9066, 0.6182], ["C", "2i", 0.2898, 0.9937, 0.6354], ["C", "2i", 0.3077, 0.1419, 0.0953], ["C", "2i", 0.3272, 0.215, 0.9599], ["C", "2i", 0.329, 0.7559, 0.5762], ["C", "2i", 0.405, 0.1371, 0.1654], ["C", "2i", 0.4448, 0.2834, 0.8934], ["C", "2i", 0.4575, 0.7216, 0.036], ["C", "2i", 0.4647, 0.3634, 0.7482], ["C", "2i", 0.478, 0.7941, 0.9002], ["O", "2i", 0.0278, 0.8863, 0.9726], ["O", "2i", 0.0947, 0.5985, 0.8912], ["O", "2i", 0.1641, 0.5472, 0.0885], ["O", "2i", 0.2591, 0.6836, 0.561], ["O", "2i", 0.3636, 0.3762, 0.6929], ["O", "2i", 0.4182, 0.5872, 0.3094], ["O", "2i", 0.483, 0.7109, 0.5586]], "relaxed_in": "r²SCAN+rVV10", "starting_structure": "a measured one from the Crystallography Open Database"}, "ground_state": {"method": "r²SCAN+rVV10", "program": "our DFT code", "energy_above_hull_meV_per_atom": 213, "magnetic_order": "antiferromagnetic"}, "notes_on_the_results": {"notes": ["The basins leave out 4% of the cell, where the density is under 0.001 electrons per bohr³."]}, "run_times": {"this_property": ["Our DFT code, r²SCAN+rVV10 single point with Bader charges (77 atoms, 48 k-points, spin-polarised): 4.6 min on 16 vCPUs (AMD EPYC)."]}}